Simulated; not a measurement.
{"formula": "MgNiF5", "space_group": "P2_1/c", "property": "refractive index and optical absorption", "method": {"name": "r²SCAN+U by independent particles, moved to HSE06's gap, without excitons, local fields, phonons or spin–orbit coupling", "program": "dft", "known_error": "We have no test on magnets, and in our tests on 54 other crystals with direct gaps over 1.2 eV, it missed the refractive index measured below the gap by 3% on average."}, "notes": ["The onsets share the error of HSE06's gap. In our tests on 44 magnetic insulators of 3d metals, HSE06 missed the measured gap, mostly an edge of absorption, by 0.7 eV on average, and was usually too wide.", "Coordinates of k are in the reciprocal axes of the conventional cell.", "The remaining notes are on the crystal's structure and ground state.", "In our tests on five chlorides and bromides, the gap in r²SCAN with a U was up to 1.5 eV too narrow. We have tested no fluoride, whose gap may be several eV too narrow.", "r²SCAN+U can choose the wrong magnetic order, or give one to a crystal that really has none."], "caution": "Some of these results are doubtful; see the notes after them.", "structure": {"cell": {"a": 4.872, "b": 9.286, "c": 7.429, "beta": 110.76}, "sites": [["Mg", "4e", 0.0326, 0.0141, 0.2338], ["Ni", "4e", 0.383, 0.2427, 0.625], ["F", "4e", 0.0711, 0.1243, 0.599], ["F", "4e", 0.1407, 0.1093, 1.0094], ["F", "4e", 0.3034, 0.6436, 0.3444], ["F", "4e", 0.3353, 0.1686, 0.3623], ["F", "4e", 0.3855, 0.5997, 0.7556]], "relaxed_in": "r²SCAN+U (U = 2.4 eV on Ni)", "starting_structure": "a calculated one from the Materials Project"}, "values": {"refractive_index_at_long_wavelengths": 1.59, "electronic_permittivity": 2.52, "refractive_index_at_589_nm": 1.62, "refractive_index_at_589_nm_by_polarisation": {"along c": 1.52, "perpendicular to the bc plane": 1.66, "along b": 1.68}, "birefringence_at_long_wavelengths": 0.14, "birefringence_at_589_nm": 0.161, "abbe_number": 24, "onset_of_direct_absorption_at_1_per_μm_eV": 3.65, "onset_above_band_gap_eV": 0.13, "onset_of_direct_absorption_at_10_per_μm_eV": 4.56, "direct_absorption_at_589_nm_per_μm": 0, "efficiency_of_an_ideal_solar_cell_0.5_μm_thick_by_direct_absorption_percent": 0.7}, "ground_state": {"method": "r²SCAN+U", "program": "dft", "energy_above_hull_meV_per_atom": 44, "magnetic_order": "antiferromagnetic"}, "notes_on_the_results": {"notes": ["Every transition is moved up by 1.87 eV, which makes the least direct gap 3.56 eV, as in HSE06. The band gap in HSE06 is 3.52 eV, and without phonons nothing is absorbed between the two.", "The transition across r²SCAN+U's least direct gap, at the zone-boundary point k = (0.5, 0, −0.5), is forbidden or nearly so: its Kane energy 2|p|²/m is under 0.01 eV. The first transition at that point whose mean Kane energy is 1 eV or more lies 3.01 eV higher.", "Some polarisation reaches 1 per μm at 3.62 eV, and at 4.11 eV all of them do, a spread of 0.48 eV. The first polarisation lies along b and the last at 17° from c, 90° apart.", "Up to 11 eV, the mean ε₂, smoothed by 0.1 eV, has peaks of 0.89 at 4.7 eV, 1.8 at 5.9 eV, 2.9 at 6.8 eV and 1.8 at 8.3 eV.", "The shift exceeds the gap that it corrects, so the strength of the absorption near the edge is uncertain. Where that absorption is strong, the index is uncertain too, even at long wavelengths. In a magnet one shift for all transitions is crude, and those within an ion's own shell, which colour many such crystals, are missing."]}, "run_times": {"this_property": ["HSE06 single point with band energies (28 atoms, 24 k-points, bands at 5 k-points, spin-polarised): 1.7 min on 16 vCPUs (AMD EPYC).", "r²SCAN+U single point with independent-particle optics (28 atoms, 120 k-points, 60-point k-mesh for the optics, 219 bands, k·p interpolation between the k-points, spin-polarised): 1.9 min on 16 vCPUs (AMD EPYC).", "r²SCAN+U single point with independent-particle optics (28 atoms, 120 k-points, 1 k-point for the optics, 58 empty bands, spin-polarised): 2.7 min on 16 vCPUs (AMD EPYC).", "Together these used 1.7 vCPU-hours."]}}